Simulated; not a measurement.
{"fragment": "MoOCl4", "formula": "MoOCl4", "covered_by": "Si*, 21 in the cell, or 16.9 a nm²", "face": "tetragonal MoSi₂(112)", "about": "Part of a network of reactions for the thermal atomic layer deposition of MoSi2 on itself. The slab was cut from the crystal at rev-vdW-DF2's lattice (a = 3.215, c = 7.867 Å), and is 8.3 Å thick, with its lowest 57% of atoms held and Si outermost. In rev-vdW-DF2 it had the lowest surface energy of 19 endings of 9 low-index faces that aren't polar, each in its smallest cell, at chemical potentials midway between those of the film's equilibria with its two neighbouring solids. In rev-vdW-DF2's tests of this slab with Cl, CO and an adatom, a finer k-mesh than the energies' moved an energy of adsorption by up to 0.02 eV (1.8%), a wider cell (where the site was the same) by 0.03 eV (2.3%), and more held layers by 0.09 eV (7.4%), where the percentages are of those energies' mean size. Its outer atoms shift off their symmetric places, in patterns that lie within 0.02 eV a cell of one another. The film is taken to be this form of the crystal, though it may grow in another, or be amorphous.", "method": "Plane-wave PAW DFT in our DFT code. rev-vdW-DF2 made the structures and vibrations, from starts that learned potentials proposed, and r²SCAN+rVV10, optB88-vdW and RPBE are single points on those structures. optB88-vdW is close kin to rev-vdW-DF2, so their agreement shows little. RPBE has no dispersion, so it binds large fragments too weakly, to the slab and to each other. A star marks what is adsorbed. Energies are electronic, with no zero-point energy unless they say so. PET-MAD ran with D3 dispersion. The slab is Mo24Si60, with its lowest 48 atoms held, in a cell of 1.24 nm² by 30 Å, with a dipole correction. Its k-mesh is 2×2 shifted for structures and 3×3 for energies, which are extrapolated from a Gaussian smearing of 0.2 eV. Each energy had a search for lower electronic states. rev-vdW-DF2's also tested for a magnet, and the other methods have spin only where it found one. In a bond or a structure the slab's atoms are marked (s) and the layer's (l), and z is from the slab's highest atom under the layer alone. Atoms count as bonded within 1.22 times the sum of their covalent radii plus 0.1 Å, and hollows of different stacking aren't told apart. Wavenumbers are with the slab held still, so by the reduced mass the stretch of a bond to one of its atoms is too low, by up to about half where that atom is much the lighter. The layer is held still too, so the stretch of a heavy atom's bond to one of its light atoms can be several times too low. The layer serves as the surface. Its atoms stay near their places in the lowest arrangement found in which all touch the slab, and none of the slab's moves by over about 1.8 Å. Each energy is taken against that layer alone. Whatever the equation names is added to the whole layer. Whether such a layer would form, or last at a process's temperature, isn't tested here.", "the_layer_alone_in_rev-vdW-DF2": {"copies_by_their_bonds": {"Si to 1 Si": 10, "Si to 1 Mo and 2 Si": 5, "Si to 1 Mo and 3 Si": 2, "no bond to the slab": 2, "Si to 1 Mo and 1 Si": 1, "Si to 1 Mo and 4 Si": 1}, "contacts_of_bonding_length_between_copies": {"Si–Si": 33}, "it_rebuilds_the_face": "It moves atoms of the slab by up to about 1.6 Å."}, "known_errors": ["Against 9 binding energies of H, O and small molecules on Ru, Rh and Ir, derived from measurements, the mean absolute error was 0.33 eV (29% of the mean size) in rev-vdW-DF2, 0.49 (43%) in r²SCAN+rVV10, 0.33 (29%) in optB88-vdW and 0.29 (25%) in RPBE. In rev-vdW-DF2, all of them were too strong. RPBE's error is mostly that of NH₃ and two alkanes, which it binds too weakly or not at all. In rev-vdW-DF2, 7 differences between them of over 0.2 eV (0.61 on average) were 25% off, and 100% had the right sign. So rev-vdW-DF2 missed our pass mark (0.2 eV and 25%, with differences under 50% off and 85% right in sign). Trends between faces are barely tested. No measured case had a halogen, a precursor or a large ligand, or was on Mo or a compound.", "In all 26 whole reactions that were checked against tabulated enthalpies (of metal halides, carbonyls and RuO₄), all four methods put the way from the gaseous precursor to the film too far uphill, by a mean 1.6 to 1.9 eV a molecule (47% to 57% of the mean size). Their spread doesn't show this error, and how it's shared among the steps is unknown.", "That check is of clean faces. Among spectators only two values were checked, water's binding among O on Ru and CO's barrier to burning among O on Rh (with 0.44 of a layer, against the measured 0.5), and the mean absolute error was 0.18 eV (20% of the mean size) in rev-vdW-DF2, 0.33 (37%) in r²SCAN+rVV10, 0.18 (21%) in optB88-vdW and 0.27 (30%) in RPBE. These are too few for a pass.", "A lower arrangement may exist. A fragment that is no step's reactant has seldom had such a start.", "Of 161 random states and tops on covered faces, a search twice as long from another seed found one lower by over 0.1 eV for 29 (18%), by 1.12 eV at most, and only a higher one for 25. It found one for 1 of the 2 that had none.", "In 14 random cases with no spin in the narrower cells, VASP's r²SCAN+rVV10 gave the saddles' heights over their two ends within 0.008 eV of this program's on average (1.0% of their mean size), and 0.04 eV at worst."], "search": "The learned potential PET-MAD relaxed 112 starts, and then 96 changes to the lowest. The starts brought the free molecule down onto the layer, and as that could bond its centre to the surface, 72 more were docked. Another learned potential relaxed the lowest again, with more starts. DFT relaxed 6 of the proposed structures. The given state is from one that was taken from the path of a step.", "reaction": "MoOCl4(g) → MoOCl4*", "its_energy_eV": {"covered": {"rev-vdW-DF2": -2.88, "r²SCAN+rVV10": -3.41, "optB88-vdW": -2.95, "RPBE": -0.96, "range": "2.45 eV, 96% of their mean size (0.53 eV without RPBE)", "signs": "agree"}, "clean": {"rev-vdW-DF2": -2.91, "r²SCAN+rVV10": -3.27, "optB88-vdW": -2.97, "RPBE": -1.55}}, "rise_from_the_clean_face_eV": {"rev-vdW-DF2": 0.03, "r²SCAN+rVV10": -0.14, "optB88-vdW": 0.02, "RPBE": 0.59, "range": "0.73 eV, 374% of their mean size (0.17 eV without RPBE)", "signs": "differ, but only by RPBE's"}, "in_rev-vdW-DF2": {"bonded": "Mo to 4 Si; Cl to 1 Si (×3); O to 2 Si", "bonded_on_the_clean_face": "Mo to 1 Mo and 1 Si; Cl to 1 Si (×3)", "bonds_to_the_slab_Å": {"Mo1–Si(l)": [2.56, 2.7, 2.76, 3.16], "Cl3–Si(l)": [2.34], "Cl4–Si(l)": [2.62], "Cl5–Si(l)": [2.38], "O6–Si(l)": [1.74, 1.76]}, "own_bonds_Å": {"Mo1–Cl2": 2.35, "Mo1–Cl3": 2.54, "Mo1–Cl4": 2.5, "Mo1–Cl5": 2.58, "Mo1–O6": 2.34}, "bader_charge_e": -2.56, "bader_charges_e": {"Mo1": 1.26, "Cl2": -0.48, "Cl3": -0.6, "Cl4": -0.55, "Cl5": -0.6, "O6": -1.58}, "work_function_eV": {"the_layer_alone": 4.61, "with_it": 5.51}, "moment_of_the_cell_μB": 1.01, "wavenumbers_cm-1": "64 73 83 93 114 136 146 170 185 192 197 228 235 269 278 339 476 540", "structure_Å": "Mo1 0.00 0.00 3.32; Cl2 0.10 0.18 5.66; Cl3 -2.29 -1.02 3.77; Cl4 1.79 -1.66 3.81; Cl5 -1.45 2.08 3.79; O6 1.81 1.48 3.19; Si(l) 1.17 -0.49 0.87; Si(l) 2.81 0.65 2.03; Si(l) -1.10 0.41 0.89; Si(l) 0.00 -2.18 1.97; Si(l) -3.17 -0.47 1.67; Si(l) -0.68 3.83 2.36; Si(l) 1.59 3.11 2.57"}, "doubts": ["Some of these results are doubtful; see the notes after them."], "notes_on_the_results": {"doubts": ["MoOCl4* moves distant atoms of the slab or the layer by up to 0.76 Å, so its energy may include a change of the face itself.", "MoOCl4* on the clean face moves distant atoms of the slab by up to 0.46 Å, so its energy may include a change of the face itself.", "On PET-MAD 17 of 64 starts of MoOCl4* on the clean face broke up, so it may split as it lands. Its state is only the lowest that stayed whole."]}, "run_times": ["a search for a fragment's layers with the learned potential PET-MAD (113 atoms): 2,237 s on 16 vCPUs (AMD EPYC).", "anneals by molecular dynamics, and relaxations with a learned potential, and not DFT (105 atoms): 147 s on one shared H100.", "relaxations with a learned potential, and not DFT, 2 runs (105 to 111 atoms): 1 to 26 s each on one shared H100.", "rev-vdW-DF2 relaxation of a slab in our DFT code, 11 runs (105 to 111 atoms): 83 to 727 s each on 16 vCPUs (AMD EPYC, Intel Xeon).", "rev-vdW-DF2 single point on a slab in our DFT code, with a search for lower electronic states, 5 runs (105 atoms): 24 to 846 s each on 16 vCPUs (AMD EPYC, Intel Xeon).", "a search for a fragment's poses with the learned potential PET-MAD (111 atoms): 1,326 s on 16 vCPUs (Intel Xeon).", "r²SCAN+rVV10 single point on a slab in our DFT code, with a search for lower electronic states, 2 runs (105 atoms): 215 to 295 s each on 16 vCPUs (AMD EPYC, Intel Xeon).", "optB88-vdW single point on a slab in our DFT code, with a search for lower electronic states, 2 runs (105 atoms): 58 to 98 s each on 16 vCPUs (AMD EPYC, Intel Xeon).", "RPBE single point on a slab in our DFT code, with a search for lower electronic states, 2 runs (105 atoms): 39 to 73 s each on 16 vCPUs (AMD EPYC, Intel Xeon).", "rev-vdW-DF2 single point on a slab in our DFT code, with a search for lower electronic states (111 atoms): 132 s on 32 vCPUs (AMD EPYC).", "rev-vdW-DF2 force constants of an adsorbate by finite differences in our DFT code (111 atoms): 955 s on 16 vCPUs (AMD EPYC).", "r²SCAN+rVV10 single point on a slab in our DFT code, with a search for lower electronic states (111 atoms): 155 s on 32 vCPUs (AMD EPYC).", "optB88-vdW single point on a slab in our DFT code, with a search for lower electronic states (111 atoms): 357 s on 32 vCPUs (Intel Xeon).", "RPBE single point on a slab in our DFT code, with a search for lower electronic states (111 atoms): 200 s on 32 vCPUs (Intel Xeon)."]}